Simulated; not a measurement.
{"formula": "CsNiCl3", "space_group": "P6_3/mmc", "property": "magnetic ground state among collinear orders", "method": {"name": "r²SCAN+U+rVV10 (U = 2.4 eV on Ni)", "program": "dft", "known_error": "On oxides and halides with a U in our tests, it told rightly whether a magnet has a net moment or is an antiferromagnet in 158 of 184, missed measured ordered moments by 0.3 μB on average, and gave an order to 10 of 11 that really have none. Its competing phases and elements may have used one too. Put on one zero, their energies agreed within 0.13 meV per atom in nine of ten, but about one magnetic run in fifty ended in another state."}, "notes": ["The moments are spins alone, and a site's is that within a sphere whose radius is about 0.4 of its atom's shortest bond.", "In our tests on five chlorides and bromides, the gap in r²SCAN with a U was up to 1.5 eV too narrow."], "caution": "Some of these results are doubtful; see the notes after them.", "values": {"magnetic_order": "antiferromagnetic", "kind_of_order_is_decided_in_this_method": true, "net_moment_μB_per_formula_unit": 0.0, "site_moments_μB": {"Ni": [1.67, -1.67]}, "list_of_orders": [{"order": "the ground state's order (spins opposed in all of the Ni–Ni pairs at 2.96 Å and 2/3 at 7.11 Å)", "energy_meV_per_magnetic_atom": -4.2}, {"order": "spins opposed in all of the Ni–Ni pairs at 2.96 Å and none at 7.11 Å", "energy_meV_per_magnetic_atom": -3.7}, {"order": "spins opposed in half of the Ni–Ni pairs at 2.96 Å and 2/3 at 7.11 Å", "energy_meV_per_magnetic_atom": -2.4}, {"order": "spins opposed in half of the Ni–Ni pairs at 2.96 Å and none at 7.11 Å", "energy_meV_per_magnetic_atom": -1.7}, {"order": "parallel spins", "energy_meV_per_magnetic_atom": 0}]}, "structure": {"cell": {"a": 7.114, "c": 5.914}, "sites": [["Cs", "2c", "1/3", "2/3", 0.25], ["Ni", "2a", 0, 0, 0], ["Cl", "6h", 0.845, 0.69, 0.25]], "relaxed_in": "r²SCAN+U+rVV10 (U = 2.4 eV on Ni)", "starting_structure": "a measured one from the Crystallography Open Database"}, "measured": ["The measured magnetic order is antiferromagnetic, at 2 K (quoted by Kenzelmann et al., arXiv:cond-mat/0112152, 2001).", "The measured ordered moment of its Ni atoms is 1.05 μB, extrapolated to 0 K (quoted by Kenzelmann et al., arXiv:cond-mat/0112152, 2001).", "A real order can be non-collinear, or repeat over a longer distance than any of the few arrangements that are calculated.", "An ordered moment that is measured by neutrons includes the orbital part, and in an antiferromagnet is lowered by zero-point fluctuations of the spins, while a calculated one is the spin within a sphere."], "ground_state": {"method": "r²SCAN+U+rVV10", "program": "dft", "energy_above_hull_meV_per_atom": 0}, "notes_on_the_results": {"notes": ["By their coarse meshes of k-points, the list's energies can be several meV off.", "Spins are opposed in all of the Ni–Ni pairs at 2.96 Å. The spins form alternating (102) layers, 2.7 Å apart.", "This is the lowest state found from seven collinear starts. The list's distances and energies, per Ni, are from rougher runs with fewer k-points, on the structure relaxed from parallel spins. With the full k-points, and relaxed only where that promised a gain, this state lies 4.2 meV per Ni below parallel spins. Relaxing this order promised next to no gain, so its structure is the one to which the parallel start relaxed. The list leaves out further states, from −0.9 up."]}}